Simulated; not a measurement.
{"formula": "RbMo3Te3", "space_group": "P6_3/m", "property": "optical response and colour of a metal", "method": {"name": "r²SCAN+rVV10", "program": "dft", "known_error": "In our tests on 21 metals, its reflectance near 633 nm missed the measured one by 4 percentage points in the median, but by 19 to 28 in copper, TiN and AuAl₂, and in an earlier test by 38 in VN."}, "notes": ["The spectrum is that of independent particles, without local fields or spin–orbit coupling. The free electrons' damping isn't calculated, but taken as 0.1 eV. The transitions between bands are smeared by 0.1 eV, and their lifetimes, which would smooth peaks and dips, are left out.", "A reflectance is a flat surface's at normal incidence, and the colour is that of its mirror reflection in daylight. They and ε are means over polarisations. The film is free-standing and has that mean ε, and the sunlight is AM1.5G. The sphere is far smaller than the wavelength, and a value for a range is a mean over photon energy.", "The lowest plasmon is taken as the first energy at which ε₁ rises through zero with an ε₂ under 2, or under 5 if that zero is sharp. The strongest peak of energy loss can lie far higher."], "caution": "Some of these results are doubtful; see the notes after them.", "values": {"unscreened_plasma_energy_of_free_electrons_eV": 1.54, "least_unscreened_plasma_energy_over_polarisations_eV": 0.15, "polarisation_of_plasmon_and_onset": "along c", "lowest_plasmon_eV": 0.67, "interband_onset_eV": 1.39, "width_of_clear_window_above_plasmon_eV": 0.73, "reflectance_percent": {"450 nm": 42, "550 nm": 40, "633 nm": 37, "650 nm": 37}, "permittivity_at_633_nm": {"ε1": 14, "ε2": 7.1}, "interband_ε2": {"0.5 eV": 0.0, "0.75 eV": 0.19, "1 eV": 0.14, "1.25 eV": 2.5, "1.5 eV": 5.5, "2 eV": 7.2, "3 eV": 13, "5 eV": 10}, "colour_CIELAB": {"L*": 69, "a*": 0, "b*": -3, "C*": 3}, "sunlight_absorbed_by_an_opaque_piece_percent": 62, "daylight_through_a_10_nm_film_percent": 35, "width_of_hyperbolic_range_eV": 0.31, "absorption_of_a_small_sphere_in_water_um2_per_um3": {"400 to 700 nm": 6.8, "700 to 1350 nm": 1.5}, "mean_interband_ε2_from_800_to_2500_nm": 1.6}, "structure": {"cell": {"a": 9.854, "c": 4.59}, "sites": [["Rb", "2c", "1/3", "2/3", 0.25], ["Mo", "6h", 0.0264, 0.166, 0.25], ["Te", "6h", 0.3552, 0.299, 0.25]], "relaxed_in": "r²SCAN+rVV10", "starting_structure": "a calculated one from the Materials Project"}, "ground_state": {"method": "r²SCAN+rVV10", "program": "dft", "energy_above_hull_meV_per_atom": 0, "magnetic_order": "none"}, "notes_on_the_results": {"notes": ["The free electrons' plasma energy is 1.54 eV (0.1 across c and 2.7 along c). The plasmon is given for light polarised along c, where the crystal conducts best. With the transitions between bands, the lowest plasmon lies at 0.67 eV, where that polarisation's ε₁ rises through zero and ε₂, with the free electrons' part, is 2.3. With such a loss a zero counts only if its width is under a fifth of its energy, and this one's width is 0.09 eV, which depends on the assumed damping. By axis, the lowest plasmons are: none under 8 eV (a zero at 5.00 eV is too damped) across c and 0.67 eV along c.", "Up to 8 eV, the mean ε₂ of the transitions between bands has local peaks of 14 at 3.6 eV and 13 at 4.6 eV. For light polarised along c, the ε₂ of the transitions between bands first reaches 1 at 1.39 eV. It stays under 1 from the plasmon up to 1.39 eV, which is a clear window of 0.73 eV.", "At 633 nm, depending on the polarisation, it reflects 35% across c and 40% along c, a contrast of 5 points.", "Between 0.5 and 5 eV, a small sphere of it in water absorbs with its most prominent peak at 4.21 eV, where its cross-section for each volume is 38 μm² per μm³ and ε is 0.07 + 7.7i for the polarisation that absorbs most. By 5 eV that cross-section has risen further, to 49. The sphere's plasmon needs ε₁ near −3.5 and a small ε₂.", "From 0.3 eV, the lowest energy that is looked at, to 0.61 eV the crystal is hyperbolic: ε₁ is negative for one polarisation and positive for another, and in both larger in size than ε₂. The loss matters least at 0.39 eV, where ε is 12 + 0.04i across c and −29 + 11i along c. Its upper end is set by the negative ε₁, and just beyond it ε is −2.5 + 2.9i along c.", "Its free electrons move almost only along one direction. Such a metal often opens a gap by a Peierls distortion, which needs a larger cell or less symmetry than the relaxation allows.", "The remaining notes are on the crystal's structure and ground state.", "The ground state's bands, in r²SCAN+rVV10, touch or overlap only slightly, and that functional can close a real gap."]}, "run_times": {"this_property": ["r²SCAN+rVV10 single point with independent-particle optics (14 atoms, 128 k-points, 236 bands, k·p interpolation between the k-points): 2.0 min on 4 vCPUs (AMD EPYC)."]}}